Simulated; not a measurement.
{"formula": "CdCoFeF6", "space_group": "P4_2nm", "property": "Mössbauer parameters", "of": {"nucleus": "57Fe"}, "method": {"name": "r²SCAN", "program": "dft", "known_error": ""}, "notes": ["The parameters are for atoms at rest. Velocities are for the γ ray of 14.41 keV. They are calculated without the U, on the structure and in the magnetic order that r²SCAN+U gave. The splitting has the sign of eQVzz, for the excited level's tabulated quadrupole moment Q of +160 mb (Stone, IAEA, INDC(NDS)-0833, 2021).", "The isomer shift is against α-iron, at room temperature, from the density at the nucleus by a straight line that is fitted to the measured shifts of 37 sites. It puts iron(III) oxides about 0.1 mm/s too high, and high-spin iron(II) salts as much too low. A negative field opposes the moment. The field isn't given as a value for a crystal with a gap, or with O, S, F, Cl or Br, since in high-spin iron(III) salts the functional gives only about 55% of the measured one, and in high-spin iron(II) salts the orbital and dipolar parts, which are left out, can cancel most of it.", "The gradients are those of the magnetic state, whose order, uneven filling of the orbitals or slight distortion can give a site a gradient or an asymmetry that the structure's symmetry forbids.", "The remaining notes are on the crystal's structure and ground state.", "In our tests on five chlorides and bromides, the gap in r²SCAN with a U was up to 1.5 eV too narrow. We have tested no fluoride, whose gap may be several eV too narrow.", "r²SCAN+U can choose the wrong magnetic order, or give one to a crystal that really has none."], "caution": "The crystal's structure or ground state is in some doubt; see the notes after the results.", "structure": {"cell": {"a": 4.837, "c": 10.004}, "sites": [["Cd", "2a", 0, 0, 0], ["Co", "2a", 0, 0, 0.3327], ["Fe", "2a", 0, 0, 0.6668], ["F", "4c", 0.1821, 0.1821, 0.4968], ["F", "4c", 0.2034, 0.2034, 0.177], ["F", "4c", 0.2053, 0.2053, 0.8262]], "relaxed_in": "r²SCAN+U (U = 2.3 eV on Co and 2.5 eV on Fe)", "starting_structure": "a calculated one from the Alexandria database"}, "values": {"sites": {"Fe": {"isomer_shift_mm_per_s": 1.27, "quadrupole_splitting_mm_per_s": 2.98, "Vzz_1e21_V_per_m2": 17.7, "asymmetry": 0.27, "Vzz_axis": "at right angles to c (towards a neighbouring F)", "contact_hyperfine_field_T": null, "spin_moment_in_atomic_sphere_μB": 3.44}}}, "ground_state": {"method": "r²SCAN+U", "program": "dft", "energy_above_hull_meV_per_atom": 26, "magnetic_order": "ferrimagnetic"}, "notes_on_the_results": {"notes": ["At Fe the calculation gives a contact hyperfine field of −31.8 T.", "By Löwdin's projections, Fe's d orbitals hold 6.22 electrons, and dxy + dx²−y² − (dxz + dyz)/2 − dz² is +0.89, with z along the axis of Vzz. These counts move charge from anions to cations, so they compare only between sites with like neighbours, and to about 0.03 electron. A positive imbalance makes Vzz more positive, but uneven p orbitals, which aren't counted, often outweigh it.", "The remaining notes are on the crystal's structure and ground state.", "The electrons with a U may settle in several states, and this is the lowest that a search found in this cell."]}, "run_times": {"this_property": ["r²SCAN single point (18 atoms, 75 k-points, spin-polarised): 23 s on 4 vCPUs (AMD EPYC).", "r²SCAN single point, 2 runs (18 atoms, 192 k-points, spin-polarised): 19 s to 2.1 min each on 16 vCPUs.", "r²SCAN single point with electric field gradients (18 atoms, 192 k-points, spin-polarised): 41 s on 16 vCPUs (Intel Xeon).", "Together these used 52 vCPU-minutes."]}}